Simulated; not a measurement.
{"formula": "Ba3MgNb2O9", "space_group": "P-3m1", "property": "the electronic and static permittivities, Born charges and optical vibrations at Γ", "method": {"name": "the dielectric response, starting from the crystal as relaxed in r²SCAN+rVV10", "program": "our DFT code", "run_in": "r²SCAN+rVV10", "as_run": ["Our DFT code calculated the response to a field by perturbation theory in r²SCAN, and the vibrations at Γ from displacements in r²SCAN+rVV10, for the relaxed crystal."], "by_quantity": ["birefringence: r²SCAN, of the electrons alone, at long wavelengths; in size", "electronic permittivity: r²SCAN", "refractive index: r²SCAN, of the electrons alone, at long wavelengths"], "in_general": "Perturbation theory gives the electronic permittivity and, except in most magnets, the Born charges. Where it can't take the ground state's functional, another stands in. Harmonic vibrations give the ions' part. Against measurements, r²SCAN's electronic permittivity was typically 5% off (HSE06's 2%), at worst 31% high or 66% low, and the top frequency 3%. Across 120 crystals, r²SCAN's static permittivity was typically 4% off below 20, and 21% above. Our DFT code gives the electrons' response and force constants. A repeat uses VASP. Our own scripts take slopes where runs give only forces or Berry phases, impose symmetry and sum rules, find the modes, and apply Gonze and Lee's formulas."}, "notes": ["Our DFT code calculated the response to a field by perturbation theory in r²SCAN, and the vibrations at Γ from displacements in r²SCAN+rVV10, for the relaxed crystal."], "values": {"electronic_permittivity": "4.5 (in r²SCAN)", "static_permittivity": 35.0, "refractive_index": "2.122 (in r²SCAN)", "birefringence": "0.032 (in r²SCAN)", "lowest_optical_vibration_at_Γ_in_cm⁻¹": 102, "highest_vibration_at_Γ_without_the_longitudinal_shift_in_cm⁻¹": 796, "highest_vibration_at_Γ_with_the_longitudinal_shift_in_cm⁻¹": 799}, "structure": {"cell": {"a": 5.765, "c": 7.076}, "sites": [["Ba", "1a", 0, 0, 0], ["Ba", "2d", "1/3", "2/3", 0.3335], ["Mg", "1b", 0, 0, 0.5], ["Nb", "2d", "1/3", "2/3", 0.8211], ["O", "3e", 0.5, 0, 0], ["O", "6i", 0.1714, 0.8286, 0.6741]], "relaxed_in": "r²SCAN+rVV10", "starting_structure": "a measured one from the Crystallography Open Database"}, "notes_on_the_results": {"notes": ["Electronic permittivity ε∞, with the ions held: 4.55 in the plane of a and b and 4.41 along c, with a mean of 4.50. Well below the gap and above the vibrations, the mean gives a refractive index of 2.122, and the birefringence is 0.032, with the lower index for a field along c.", "Born charges in e, as means over directions: Ba1 +2.72 (principal values +2.04, +3.06 and +3.06), Ba2 +2.78 (principal values +2.62, +2.62 and +3.11), Mg +2.85, Nb +6.56, O1 −2.96 (principal values −5.17, −1.88 and −1.82), O2 −2.57 (principal values −3.65, −2.03 and −2.02).", "Static permittivity, with the ions free and the cell held: 39.9 in the plane of a and b and 25.3 along c, with a mean of 35.0. Of the 30.5 that the ions add to the mean, 11.2 comes from the vibration at 206 cm⁻¹ (kinetic energy 58% O and 38% Nb), 8.80 from that at 145 cm⁻¹ (44% Ba, 40% O and 15% Nb) and 3.41 from that at 282 cm⁻¹ (46% O, 30% Mg and 23% Nb). The lowest vibration that adds 0.1 or more is at 102 cm⁻¹ (95% Ba), and adds 0.62. The polar vibrations' mean frequency, weighted by what each adds and taken over inverse squares, is 177 cm⁻¹.", "Optical vibrations at Γ, without the longitudinal shift, run from 102 to 796 cm⁻¹, and number 42. The lowest one's kinetic energy is 95% Ba, and the highest one's 99% O. With the field that a long polar wave brings, the highest frequency in any direction is 799 cm⁻¹."]}, "run_times": {"this_calculation": ["Our DFT code, r²SCAN+rVV10 finite-difference Γ-point phonons with their ground state (15 atoms, 4×4×4 k-mesh): 30 s on 16 vCPUs (AMD EPYC).", "Our DFT code, r²SCAN DFPT permittivity and Born charges with their ground state (15 atoms, 4×4×4 k-mesh, 4×4×4 k-mesh for the density and further k-points of its own for the field's response): 14 s on 16 vCPUs (Intel Xeon).", "Together these used 12 vCPU-minutes."]}}